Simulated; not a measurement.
{"formula": "SrIr2Ge2", "space_group": "I4/mmm", "property": "surface energy and work function", "of": {"face": "(1 0 1)", "termination": "half a plane of Sr, with Ir at 0.98 Å beneath it as cut"}, "method": {"name": "r²SCAN on a slab", "program": "dft", "known_error": "In our r²SCAN tests, work functions were 0.2 eV too low on average and up to 0.7 (37 faces of 16 crystals), and five elements' mean surface energies within 21% of measurement; compounds' are untested."}, "notes": ["The surface stress is rough: in our test on one face of a metal, it went from 0.8 to 1.9 N/m with the mesh and the thickness.", "The cut leaves half of one plane on each side, and a face that ends in a whole plane can have very different values.", "The cut breaks 16.4 Sr–Ge (3.29 Å), 16.4 Sr–Ir (3.42 Å), 8.2 Ir–Ge (2.46 Å) and 8.2 Ir–Ir (2.97 Å) bonds per nm², for the two new faces together.", "The slab is bare and stoichiometric. A learned potential (PET-OMat) chose its cut and starting positions, from which r²SCAN relaxed it. A reconstruction may have been missed, and no other thickness was tried.", "The values leave out spin–orbit coupling."], "structure": {"cell": {"a": 4.2, "c": 10.794}, "sites": [["Sr", "2a", 0, 0, 0], ["Ir", "4d", 0, 0.5, 0.25], ["Ge", "4e", 0, 0, 0.3687]], "relaxed_in": "r²SCAN", "starting_structure": "a calculated one from the Materials Project", "slab": {"atoms": 40, "thickness_A": 15.7, "surface_cell": {"a": 6.16, "b": 8.4, "gamma": 70.1}}}, "values": {"surface_energy_J_per_m2": 1.48, "work_function_eV": 2.78, "tensile_surface_stress_averaged_over_directions_N_per_m": 0.4, "outer_atoms_move_out_from_slab_middle_A": {"Sr": -0.09}}, "ground_state": {"method": "r²SCAN", "program": "dft", "energy_above_hull_meV_per_atom": 0, "magnetic_order": "none"}, "notes_on_the_results": {"notes": ["Another cut of this face gives 1.38 J/m²."]}, "run_times": {"this_property": ["The learned potential PET-OMat, first guess at the structure, which DFT may not use (5 atoms): 10 s on 4 vCPUs (Intel Xeon).", "The learned potential PET-OMat, screening and relaxations of candidate slabs, 3 runs (at most 112 atoms): from 33 s (1 face) to 88 s (12 faces) on 16 vCPUs (AMD EPYC), summing to 2.7 min.", "r²SCAN relaxation in a fixed cell, 4 runs (cell with vacuum): from 29 s (30 atoms, 49 k-points, 4 steps) to 88 s (40 atoms, 30 k-points, 5 steps) on 16 vCPUs (AMD EPYC), summing to 3.6 min.", "r²SCAN single point, 4 runs: from 56 s (5 atoms, 2,873 k-points) to 2.8 min (10 atoms, 1,300 k-points) on 4 vCPUs (AMD EPYC), summing to 6.8 min.", "r²SCAN single point, 4 runs: from 33 s (10 atoms, 1,071 k-points) to 77 s (30 atoms, 91 k-points, cell with vacuum) on 16 vCPUs (AMD EPYC), summing to 3.5 min.", "Together these used 3.1 vCPU-hours.", "These runs were for 4 cuts of its faces together."]}}